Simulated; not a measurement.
{"formula": "Li16Nb2ON8", "space_group": "R-3", "property": "elastic stiffness", "method": {"name": "r²SCAN, from the stresses under strains of about 1% with the atoms relaxed, at 0 K", "program": "dft", "known_error": "In our tests of r²SCAN on semiconductors and insulators without moments, the bulk modulus was typically 6% from the measured one (167 crystals), and the shear modulus 4%, mostly too high (57)."}, "notes": ["The constants are the independent ones, in Voigt's notation, with x along a and y in the plane of a and b.", "The first three moduli are a polycrystal's, as Hill's means of Reuss's and Voigt's bounds, and they give the sound speeds and the Debye temperature. The hydrostatic bulk modulus is a single crystal's, in the limit of zero pressure. The minimum conductivity is Cahill's estimate of what vibrations alone would carry in the same solid fully disordered, at high temperature, and isn't the crystal's.", "An elastically stable crystal can still have unstable vibrations.", "The remaining notes are on the crystal's structure and ground state.", "The gap in r²SCAN is typically 20 to 30% too narrow, by our tests."], "structure": {"cell": {"a": 5.941, "c": 25.288}, "sites": [["Li", "6c", 0, 0, 0.0776], ["Li", "6c", 0, 0, 0.4173], ["Li", "18f", 0.0071, 0.3665, 0.3096], ["Li", "18f", 0.0231, 0.3879, 0.8084], ["Nb", "6c", 0, 0, 0.2495], ["O", "3a", 0, 0, 0], ["N", "6c", 0, 0, 0.3267], ["N", "18f", 0.001, 0.3123, 0.2246]], "relaxed_in": "r²SCAN", "starting_structure": "a calculated one from the Materials Project"}, "values": {"bulk_modulus_GPa": 86.6, "shear_modulus_GPa": 67.2, "young_modulus_GPa": 160, "poisson_ratio": 0.19, "elastically_stable": true, "elastic_constants_GPa": {"C11": 174, "C12": 36.2, "C13": 54.5, "C33": 142, "C44": 85.2, "C14": 0.1, "C15": 21.3}, "density_g_per_cm3": 2.74, "hydrostatic_bulk_modulus_GPa": 86.5, "bulk_modulus_bounds_GPa": [86.5, 86.7], "shear_modulus_bounds_GPa": [63.6, 70.9], "universal_anisotropy_index": 0.58, "bulk_over_shear_modulus": 1.29, "young_moduli_along_x_y_z_GPa": [145, 145, 113], "linear_compressibilities_along_x_y_z_per_TPa": [3.65, 3.65, 4.25], "longitudinal_sound_speed_km_per_s": 8.02, "transverse_sound_speed_km_per_s": 4.95, "mean_sound_speed_km_per_s": 5.46, "debye_temperature_K": 767, "minimum_lattice_thermal_conductivity_W_per_m_K": 2.2}, "ground_state": {"method": "r²SCAN", "program": "dft", "energy_above_hull_meV_per_atom": 0, "magnetic_order": "none"}, "run_times": {"this_property": ["r²SCAN relaxation in a fixed cell for the elastic constants, 5 runs (27 atoms, 81 k-points): from 6 s (2 steps) to 21 s (5 steps) on 16 vCPUs (AMD EPYC), summing to 79 s."]}}